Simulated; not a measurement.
{"formula": "Ca3Ti2O7", "space_group": "Cmc2_1", "property": "point defect", "of": {"defect": "Al on Ti's site"}, "method": {"name": "HSE06 supercell at one k-point, with the atoms held where r²SCAN left them after a search in PBEsol, and corrected for its size", "program": "VASP 6.6.1, with our DFT code for the band gap and the permittivities, and pydefect 0.10.1 for the correction", "known_error": "Only two deep acceptors' levels were checked, which were 0.06 and 0.13 eV deeper than measured; it binds localised holes less deeply than our study in r²SCAN, by up to 2 eV in the widest gaps."}, "notes": ["Charges from +3 to −1 were calculated, in a supercell of 96 atoms whose images lie 10.9 Å apart. There, at one mean-value k-point, away from Γ, VASP relaxed 14 defect structures with PBEsol, and then, with r²SCAN, the best at each charge that the defect held. A relaxation stops, often at its first step in the second functional, once it is predicted to gain under 4 meV more in the first or 8 meV in the second, and that gain is counted. One that runs out of steps may have up to 50 meV left. The size correction (after Kumagai and Oba) uses a static permittivity of 25 to 100 by axis.", "This Al has no valence electron left to give once the defect's charge is −1, so at +1 the further holes are on the host's atoms, some of which may have formed a new bond. Only the nearest neighbours are listed, so longer bonds may be left out.", "In such a compound of Ti, HSE06's gap may be too wide as well as too narrow, and the levels' depths err with it.", "The remaining notes are on the crystal's structure and ground state.", "The gap in r²SCAN is typically 20 to 30% too narrow, by our tests."], "caution": "Some of these results are doubtful; see the notes after them.", "structure": {"cell": {"a": 19.385, "b": 5.406, "c": 5.451}, "sites": [["Ca", "4a", 0, 0.2462, 0], ["Ca", "8b", 0.1876, 0.2415, 0.0761], ["Ti", "8b", 0.0996, 0.2499, 0.5438], ["O", "4a", 0, 0.3215, 0.5516], ["O", "8b", 0.0843, 0.0388, 0.2446], ["O", "8b", 0.1121, 0.4601, 0.824], ["O", "8b", 0.1976, 0.1861, 0.5164]], "relaxed_in": "r²SCAN", "starting_structure": "a calculated one from the Materials Project"}, "values": {"host_band_gap_eV": 4.06, "stable_charges": null, "transition_levels": [{"charges": "+2/+1", "above_valence_band_eV": null, "below_conduction_band_eV": null}, {"charges": "+1/-1", "above_valence_band_eV": null, "below_conduction_band_eV": null}]}, "ground_state": {"method": "r²SCAN", "program": "our DFT code", "energy_above_hull_meV_per_atom": 11, "magnetic_order": "none"}, "notes_on_the_results": {"notes": ["VASP then ran HSE06 on five of the defect's structures and on the perfect cell, with the atoms held. Those are the states that were stable in r²SCAN or might become so, and the hybrid hasn't tested any other charge. The valence-band top is the perfect cell's highest level, moved by r²SCAN's step from its k-point to the true top, and the gap of 4.1 eV is HSE06's by our DFT code.", "The study in r²SCAN has these doubts. The closed shell at a charge of +1 came out unstable beside a stable open one, from whose structure it wasn't started. So a lower form or spin of it may have been missed, and its energy and levels aren't settled. By this method a hole also traps itself in the perfect crystal, by 0.65 eV, so no more than the rest of its depth binds it to the defect. The hybrid ran only on its structures, so a level beside a charge of +1 isn't settled here either.", "As the Fermi level rises through the gap, the defect's charge seems to go from +2 to +1, then −1. (+2/+1) isn't settled, and came out 0.55 eV above the valence-band top and 3.51 eV below the conduction-band bottom. (+1/−1) isn't settled, and came out 0.84 eV above the valence-band top and 3.22 eV below the conduction-band bottom. It takes more than one electron at once, but there the charge 0 lies 0.08 eV higher, so near that a negative U isn't shown.", "Counting from the valence-band top, the study from r²SCAN's energies, in the same gap, has (+2/0) unsettled at 0.61 eV; (0/−1) at 0.97 eV. That study's energy at a charge of 0 isn't plain r²SCAN's, whose self-interaction tends to spread a carrier. The trapped hole's energy is taken from its orbital, as calculated in the same structure without that carrier. Not all of that study's levels are settled.", "At a charge of −1, it has 6 O at 1.91 to 1.94 Å, where Ti had 6 O at 1.92 to 2.01 Å. At a charge of +1, it has 6 O at 1.80 to 2.03 Å, where Ti had 6 O at 1.92 to 2.01 Å, and lies 0.3 Å off the site, and one O atom has moved 1.0 Å off its site. At a charge of +2, with one unpaired electron and 55% of the atoms' spin on one O, it has 6 O at 1.78 to 2.02 Å, where Ti had 6 O at 1.92 to 2.01 Å, and lies 0.3 Å off the site, and one O atom has moved 1.0 Å off its site.", "At a charge of +2, HSE06 leaves a force of 1.4 eV/Å, net of any in the perfect cell, on an atom, so that state might gain up to some tenths of an eV by relaxing. With self-interaction taken out, the study in r²SCAN traps a hole 0.97 eV from the valence-band top, at a charge of 0. Methods can differ by half an eV or more on such a carrier, even on one structure."]}, "run_times": {"this_property": ["Our DFT code, r²SCAN single point (24 atoms, 36 k-points): 16 s on 4 vCPUs (AMD EPYC).", "Our DFT code, HSE06 single point with band energies (24 atoms, 36 k-points, bands at 3 k-points): 1.9 min on 16 vCPUs (AMD EPYC).", "Our DFT code, r²SCAN single point with band energies (24 atoms, 72 k-points, bands at 4 k-points): 28 s on 4 vCPUs (AMD EPYC).", "Our DFT code, r²SCAN DFPT Γ-point phonons, permittivity and Born charges with their ground state (24 atoms, 75 k-points, further k-points of its own for the field's response): 2.0 min on 16 vCPUs (AMD EPYC).", "pydefect, finite-size charge corrections, 25 runs: 2 to 5 s each on 4 vCPUs, summing to 76 s.", "Its runs, timed or not, include those on the perfect crystal, and the semilocal search for the defect's structures."]}}